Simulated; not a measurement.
{"fragment": "CH3", "formula": "CH3", "covered_by": "(Cp)*, 4 in the cell, or 2.4 a nm²", "abbreviations": {"Cp": "cyclopentadienyl, C5H5"}, "face": "NiAl(110)", "about": "Part of a network of reactions for the thermal atomic layer deposition of NiAl on itself. The slab was cut from the crystal at rev-vdW-DF2's lattice (a = 2.881 Å), and is 6.2 Å thick, with its lowest 50% of atoms held and Al and Ni outermost. In rev-vdW-DF2 it had the lowest surface energy of 8 endings of 5 low-index faces that aren't polar, each in its smallest cell, at chemical potentials midway between those of the film's equilibria with its two neighbouring solids. In rev-vdW-DF2's tests of this slab with Cl, CO and an adatom, a finer k-mesh than the energies' moved an energy of adsorption by up to 0.02 eV (1.2%), a wider cell (where the site was the same) by 0.01 eV (1.1%), and more held layers by 0.04 eV (2.9%), where the percentages are of those energies' mean size.", "method": "Plane-wave PAW DFT in our DFT code. rev-vdW-DF2 made the structures and vibrations, from starts that learned potentials proposed, and r²SCAN+rVV10, optB88-vdW and RPBE are single points on those structures. optB88-vdW is close kin to rev-vdW-DF2, so their agreement shows little. RPBE has no dispersion, so it binds large fragments too weakly, to the slab and to each other. A star marks what is adsorbed. Energies are electronic, with no zero-point energy unless they say so. PET-MAD ran with D3 dispersion. The slab is Al56Ni56, with its lowest 56 atoms held, in a cell of 1.64 nm² by 22.5 Å, with a dipole correction. Its k-mesh is 2×2 shifted for structures and 3×3 for energies, which are extrapolated from a Gaussian smearing of 0.2 eV. Each energy had a search for lower electronic states. rev-vdW-DF2's also tested for a magnet, and the other methods have spin only where it found one. In a bond or a structure the slab's atoms are marked (s) and the layer's (l), and z is from the slab's highest atom under the layer alone. Atoms count as bonded within 1.22 times the sum of their covalent radii plus 0.1 Å, and hollows of different stacking aren't told apart. Wavenumbers are with the slab held still, so by the reduced mass the stretch of a bond to one of its atoms is too low, by up to about half where that atom is much the lighter. The layer is held still too, so the stretch of a heavy atom's bond to one of its light atoms can be several times too low. The layer's copies are spectators, and whatever the equation names is added to them. Every structure has that same count, which stay whole on the slab but are arranged anew, and its energy is taken against the layer alone, as its own search arranged it, which needn't be the lowest way. What is added can squeeze the spectators into the rest of a small cell, which can cost more than on a wide face at this coverage. Only a metal atom that is added, bare or in a complex, may bond to spectators, and not if one of its ligands is their like. Any other bond to one counts as another species, and so as another step. Whether such a layer would form, or last at a process's temperature, isn't tested here.", "the_layer_alone_in_rev-vdW-DF2": {"copies_by_their_bonds": {"C to 1 Al; C to 1 Al and 1 Ni; C to 1 Ni (×3)": 2, "C to 1 Al; C to 1 Ni": 2}}, "known_errors": ["Against 9 binding energies of H, O and small molecules on Ru, Rh and Ir, derived from measurements, the mean absolute error was 0.33 eV (29% of the mean size) in rev-vdW-DF2, 0.49 (43%) in r²SCAN+rVV10, 0.33 (29%) in optB88-vdW and 0.29 (25%) in RPBE. In rev-vdW-DF2, all of them were too strong. RPBE's error is mostly that of NH₃ and two alkanes, which it binds too weakly or not at all. In rev-vdW-DF2, 7 differences between them of over 0.2 eV (0.61 on average) were 25% off, and 100% had the right sign. So rev-vdW-DF2 missed our pass mark (0.2 eV and 25%, with differences under 50% off and 85% right in sign). Trends between faces are barely tested. No measured case had a halogen, a precursor or a large ligand, or was on Mo or a compound.", "That check is of clean faces. Among spectators only two values were checked, water's binding among O on Ru and CO's barrier to burning among O on Rh (with 0.44 of a layer, against the measured 0.5), and the mean absolute error was 0.18 eV (20% of the mean size) in rev-vdW-DF2, 0.33 (37%) in r²SCAN+rVV10, 0.18 (21%) in optB88-vdW and 0.27 (30%) in RPBE. These are too few for a pass.", "A lower arrangement may exist. A fragment that is no step's reactant has seldom had such a start.", "Of 161 random states and tops on covered faces, a search twice as long from another seed found one lower by over 0.1 eV for 29 (18%), by 1.12 eV at most, and only a higher one for 25. It found one for 1 of the 2 that had none.", "In 14 random cases with no spin in the narrower cells, VASP's r²SCAN+rVV10 gave the saddles' heights over their two ends within 0.008 eV of this program's on average (1.0% of their mean size), and 0.04 eV at worst."], "search": "The learned potential PET-MAD relaxed 70 starts, and then 32 changes to the lowest. Some were set aside, as it bonded to a spectator (8 starts); a spectator broke up (5 starts). Another learned potential relaxed the lowest again. DFT relaxed 4 of the proposed structures.", "reaction": "CH3(g) → CH3*", "its_energy_eV": {"covered": {"rev-vdW-DF2": -1.57, "r²SCAN+rVV10": -1.52, "optB88-vdW": -1.54, "RPBE": -0.87, "range": "0.70 eV, 51% of their mean size (0.05 eV without RPBE)", "signs": "agree"}, "clean": {"rev-vdW-DF2": -1.69, "r²SCAN+rVV10": -1.69, "optB88-vdW": -1.59, "RPBE": -1.12}}, "rise_from_the_clean_face_eV": {"rev-vdW-DF2": 0.11, "r²SCAN+rVV10": 0.17, "optB88-vdW": 0.05, "RPBE": 0.24, "range": "0.19 eV, 133% of their mean size (0.12 eV without RPBE)", "signs": "agree"}, "in_rev-vdW-DF2": {"bonded": "C to 1 Al", "bonded_on_the_clean_face": "C to 1 Al and 2 Ni", "bonds_to_the_slab_Å": {"C1–Al(s)": [2.1]}, "own_bonds_Å": {"C1–H2": 1.1, "C1–H3": 1.1, "C1–H4": 1.12}, "bader_charge_e": -0.66, "bader_charges_e": {"C1": -0.65, "H2": 0.01, "H3": -0.0, "H4": -0.01}, "work_function_eV": {"the_layer_alone": 3.81, "with_it": 3.77}, "to_the_nearest_spectators_Å": ["H2–H(l) 2.06", "C1–H(l) 2.58", "H4–H(l) 2.70"], "structure_Å": "C1 0.00 0.00 1.68; H2 0.21 -0.79 2.42; H3 0.50 0.93 2.00; H4 -1.10 0.20 1.77; Al(s) 0.86 -0.79 -0.07; H(l) -0.18 -2.81 2.30; H(l) 2.51 -0.24 2.24; H(l) -2.99 2.07 2.24"}, "notes": ["Some of the clean face's values are from a cell of another width."], "run_times": ["a search for a fragment's layers with the learned potential PET-MAD (212 atoms): 7,617 s on 16 vCPUs (AMD EPYC).", "anneals by molecular dynamics, and relaxations with a learned potential, and not DFT (152 atoms): 133 s on one shared H100.", "relaxations with a learned potential, and not DFT, 2 runs (152 to 156 atoms): 2 s each on one shared H100.", "rev-vdW-DF2 relaxation of a slab in our DFT code, 9 runs (152 to 156 atoms): 169 to 678 s each on 16 vCPUs (AMD EPYC, Intel Xeon).", "rev-vdW-DF2 single point on a slab in our DFT code, with a search for lower electronic states, 5 runs (152 to 156 atoms): 60 to 1,319 s each on 16 vCPUs (AMD EPYC, Intel Xeon).", "a search for a fragment's poses with the learned potential PET-MAD (116 atoms): 153 s on 16 vCPUs (AMD EPYC).", "a search for a fragment's poses among spectators with the learned potential PET-MAD (156 atoms): 951 s on 16 vCPUs (Intel Xeon).", "r²SCAN+rVV10 single point on a slab in our DFT code, with a search for lower electronic states, 2 runs (152 to 156 atoms): 219 to 768 s each on 16 vCPUs (AMD EPYC, Intel Xeon).", "optB88-vdW single point on a slab in our DFT code, with a search for lower electronic states, 2 runs (152 to 156 atoms): 93 to 178 s each on 16 vCPUs (AMD EPYC, Intel Xeon).", "RPBE single point on a slab in our DFT code, with a search for lower electronic states, 2 runs (152 to 156 atoms): 105 to 337 s each on 16 vCPUs (Intel Xeon).", "rev-vdW-DF2 force constants of an adsorbate by finite differences in our DFT code (156 atoms): 1,849 s on 16 vCPUs (Intel Xeon)."]}